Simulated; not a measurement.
{"formula": "Mg9Cu2Al3Si7", "space_group": "P-6", "property": "orbital make-up of the electronic states", "method": {"name": "r²SCAN, with Löwdin's projections of the states", "program": "our DFT code", "known_error": "In our tests on 61 crystals, our DFT code and VASP agreed within 0.05 eV on a centre and 1 point on a share nine times in ten, but another choice of orbitals often changes a share by 10 to 60% of itself, and typically moves a centre by 0.1 eV, or by 0.3 for an early metal's d and 0.7 for a metal's p."}, "notes": ["Our DFT code projects the states on free atoms' orbitals, made orthogonal by Löwdin's method, and our own script averages over energy, so counts and shares are approximate.", "A shell's centre is the mean energy of the middle 80% of its filled states, over all its element's atoms, and its marks are the means around their 10% and 90% points. Its count includes its share of the bonds, so a formally empty shell has one too.", "Energies are from the Fermi level, and states are counted down to −12 eV, or −17 for Al 3p and Si 3p. A shell may have gaps between its marks, so its centre is a mean and needn't be a level. Weight in a distant band can pull a mark far out, and the centre too.", "Densities of states are of both spins, and are converged to about 5%, except beside narrow peaks and in dips. Those at the Fermi level are averaged over about 0.1 eV, so beside a steep edge they take in its tail.", "The rest of the states lies in shells that aren't named, such as most elements' outer s, or in no orbital, as between the atoms. Most metals' empty p shells aren't projected on, so their neighbours' counts and shares take in part of that weight."], "values": {"filled_shells": {"Cu 3d": {"electrons_per_atom": 9.8, "centre_eV": -4.05, "lower_mark_eV": -4.7, "upper_mark_eV": -2.9}, "Al 3p": {"electrons_per_atom": 2.4, "centre_eV": -4.66, "lower_mark_eV": -9.0, "upper_mark_eV": -1.3}, "Si 3p": {"electrons_per_atom": 3.9, "centre_eV": -2.93, "lower_mark_eV": -5.7, "upper_mark_eV": -0.7}}, "states_at_the_fermi_level_per_eV_per_atom": 0.15, "mean_states_per_eV_per_atom_in_ranges_from_the_fermi_level": {"−1.5 to 0 eV": 0.33, "−0.3 to 0 eV": 0.21, "0 to 0.3 eV": 0.13, "0 to 1.5 eV": 0.22}, "shares_at_the_fermi_level_percent": {"Si 3p": 63, "Al 3p": 7, "Cu 3d": 3, "the rest": 27}, "states_at_the_fermi_level_per_eV_per_atom_of_its_element": {"Cu 3d": 0.05, "Al 3p": 0.072, "Si 3p": 0.29}}, "structure": {"cell": {"a": 10.369, "c": 3.998}, "sites": [["Mg", "3j", 0.1887, 0.4765, 0], ["Mg", "3j", 0.4676, 0.3385, 0], ["Mg", "3k", 0.0308, 0.8362, 0.5], ["Cu", "1a", 0, 0, 0], ["Cu", "1d", "1/3", "2/3", 0.5], ["Al", "3k", 0.4159, 0.0874, 0.5], ["Si", "1f", "2/3", "1/3", 0.5], ["Si", "3j", 0.2468, 0.0446, 0], ["Si", "3k", 0.0838, 0.6065, 0.5]], "relaxed_in": "r²SCAN", "starting_structure": "a calculated one from the Open Quantum Materials Database"}, "ground_state": {"method": "r²SCAN", "program": "our DFT code", "energy_above_hull_meV_per_atom": 21, "magnetic_order": "none"}, "notes_on_the_results": {"notes": ["Within 1.5 eV of the Fermi level the density of states, per eV and atom and averaged over about 0.1 eV, is highest (0.49) at −1.40 eV. Within 1.5 eV of the Fermi level it is lowest (0.084) at +0.40 eV."]}, "run_times": {"this_property": ["Our DFT code, r²SCAN single point with density of states (21 atoms, 144 k-points, 1,088-point k-mesh for the density of states): 52 s on 16 vCPUs (AMD EPYC)."]}}